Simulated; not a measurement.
{"formula": "MgSeO4", "space_group": "Pnma", "property": "point defect", "of": {"defect": "F on O's site", "site": ["O", "8d", 0.1247, 0.0467, 0.3281]}, "method": {"name": "DD-RSH-CAM supercell at one k-point, with the atoms held where r²SCAN left them after a search in PBEsol, and corrected for its size", "program": "VASP 6.6.1, with our DFT code for the band gap and the permittivities, and pydefect 0.10.1 for the correction", "known_error": "Seventeen donors' levels were 0.19 eV from measured ones on average, but the six deeper than 0.1 eV were 0.4 off and the worst 1.7."}, "notes": ["VASP then ran DD-RSH-CAM on four of the defect's structures and on the perfect cell, with the atoms held. Those are the states that were stable in r²SCAN or might become so, and the hybrid hasn't tested any other charge. The valence-band top is the perfect cell's highest level, moved by r²SCAN's step from its k-point to the true top, and the gap of 8.4 eV is DD-RSH-CAM's by our DFT code. DD-RSH-CAM's share of exact exchange falls from 100% at short range to 36% at long range, which is the inverse of the crystal's electronic permittivity, and is half way between at 0.3 Å.", "Only the nearest neighbours are listed, so longer bonds may be left out.", "In our tests on nine oxides of Zn, Cd or main-group metals, DD-RSH-CAM's gap was always wider than the measured one, by 0.7 eV on average. So this gap may be too wide, and levels may lie nearer one edge or both than is given.", "The remaining notes are on the crystal's structure and ground state.", "The gap in r²SCAN is typically 20 to 30% too narrow, by our tests."], "caution": "Some of these results are doubtful; see the notes after them.", "values": {"host_band_gap_eV": 8.44, "stable_charges": [1, -1], "transition_levels": [{"charges": "+1/-1", "above_valence_band_eV": 4.61, "below_conduction_band_eV": 3.83}]}, "structure": {"cell": {"a": 9.035, "b": 6.712, "c": 4.918}, "sites": [["Mg", "4a", 0, 0, 0], ["Se", "4c", 0.1808, 0.25, 0.4756], ["O", "4c", 0.1219, 0.25, 0.7941], ["O", "4c", 0.3644, 0.25, 0.4444], ["O", "8d", 0.1247, 0.0467, 0.3281]], "relaxed_in": "r²SCAN", "starting_structure": "a calculated one from the Materials Project"}, "ground_state": {"method": "r²SCAN", "program": "our DFT code", "energy_above_hull_meV_per_atom": 0, "magnetic_order": "none"}, "notes_on_the_results": {"notes": ["Charges from +1 to −1 were calculated, in a supercell of 96 atoms whose images lie 11.3 Å apart. There, at one mean-value k-point, away from Γ, VASP relaxed 14 defect structures with PBEsol, and then, with r²SCAN, the best at each charge that the defect held. A relaxation stops, often at its first step in the second functional, once it is predicted to gain under 4 meV more in the first or 8 meV in the second, and that gain is counted. One that runs out of steps may have up to 50 meV left. The size correction (after Kumagai and Oba) uses a static permittivity of 7.2 to 8.5 by axis. Of three sites it is on the one that is lowest at a charge of +1, by 0.03 and 0.18 eV in PBEsol. Its other charges were started only there, and on another site its levels may differ.", "As the Fermi level rises through the gap, the defect's charge goes from +1 to −1. (+1/−1) lies 4.61 eV above the valence-band top and 3.83 eV below the conduction-band bottom. It takes more than one electron at once (negative U), and there the charge 0 lies 0.60 eV higher.", "Counting from the valence-band top, the study from r²SCAN's energies, in HSE06's gap of 5.6 eV, has (+1/−1) at 2.79 eV. That puts (+1/−1) 2.83 eV below HSE06's conduction-band bottom.", "At a charge of +1, it has 1 Se at 1.80 Å and 1 Mg at 2.11 Å, where O had 1 Se at 1.63 Å and 1 Mg at 1.99 Å. At a charge of −1, it has 2 Mg at 1.93 to 1.96 Å, where O had 1 Se at 1.63 Å and 1 Mg at 1.99 Å (of which 1 Se is now 3.08 Å away), and lies 0.7 Å off the site, and one Mg atom has moved 1.1 Å towards the defect's site.", "At a charge of −1, DD-RSH-CAM leaves a force of 2.2 eV/Å, net of any in the perfect cell, on an atom, so that state might gain up to some tenths of an eV by relaxing.", "Another form of this crystal is 2 meV per atom lower, so this one may be unstable to a distortion that this supercell can't hold."]}, "run_times": {"this_property": ["Our DFT code, r²SCAN DFPT permittivity and Born charges with their ground state (24 atoms, 36 k-points, further k-points of its own for the field's response): 18 s on 16 vCPUs (AMD EPYC).", "Our DFT code, RPA@r²SCAN dielectric matrix at one q-point with its ground state (24 atoms, 2 k-points, 1,244 empty bands, 150 eV screening cutoff): 23 s on 16 vCPUs (AMD EPYC).", "Our DFT code, DD-RSH-CAM single point (24 atoms, 16 k-points): 37 s on 16 vCPUs (AMD EPYC).", "Our DFT code, DD-RSH-CAM's screened stand-in single point with band energies (24 atoms, 16 k-points, bands at 2 k-points): 51 s on 16 vCPUs (AMD EPYC).", "Our DFT code, r²SCAN single point (24 atoms, 36 k-points): 13 s on 4 vCPUs (AMD EPYC).", "Our DFT code, HSE06 single point with band energies (24 atoms, 16 k-points, bands at 2 k-points): 80 s on 16 vCPUs (AMD EPYC).", "Our DFT code, r²SCAN single point with band energies (24 atoms, 90 k-points, bands at 4 k-points): 21 s on 4 vCPUs (AMD EPYC).", "Our DFT code, r²SCAN DFPT Γ-point phonons, permittivity and Born charges with their ground state (24 atoms, 36 k-points, further k-points of its own for the field's response): 57 s on 16 vCPUs (AMD EPYC).", "pydefect, finite-size charge corrections, 20 runs: 2 to 5 s each on 4 vCPUs, summing to 61 s.", "Its runs, timed or not, include those on the perfect crystal, and the semilocal search for the defect's structures."]}}